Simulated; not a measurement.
{"formula": "ErZn3P3", "space_group": "P6_3/mmc", "property": "relaxed structure and formation energy", "method": {"name": "r²SCAN", "program": "our DFT code", "known_error": "On compounds of trivalent lanthanides with 4f in the core in our tests, it missed measured volumes by 1.5% and five formation enthalpies by 0.1 eV per atom on average. Its competing phases and elements may have used any of our builds. Put on one zero, their energies agreed within 0.13 meV per atom in nine of ten, but about one magnetic run in fifty ended in another state."}, "notes": ["A learned potential took the relaxation's first steps, and DFT finished it. No distortion of lower symmetry was looked for, except any that an order of spins or orbitals brings, so the crystal may be unstable against one.", "The hull is built from a list of measured and predicted phases of these elements, in the same method. Most of those were relaxed by a learned potential and then loosely by DFT, which in a few left the potential's cell as it was.", "A label such as Zn1 counts that element's sites, in the structure's order.", "Our list of phases has no other structure of this formula, so none was compared.", "The relaxed crystal is itself among the listed phases, one from the Materials Project.", "Er is calculated as trivalent, with its 4f electrons held in the core, so their moment and levels are left out. Its PAW file is pslibrary's, regenerated with an added f projector that was set by agreement with VASP.", "Holding 4f in the core leaves false steps in formation energy from one lanthanide to the next. The energy above the hull mostly cancels these steps. A frozen 4f shell overstates the lanthanides' contraction. In our r²SCAN tests against measured cells, insulators' volumes were typically 2% too large with Pr or Nd and 1 to 2% too small with Dy to Tm, against 0.5% too large with Y, La or Lu."], "caution": "Some of these results are doubtful; see the notes after them.", "structure": {"cell": {"a": 3.957, "c": 19.707}, "sites": [["Er", "2a", 0, 0, 0], ["Zn", "2c", "1/3", "2/3", 0.25], ["Zn", "4f", "1/3", "2/3", 0.6285], ["P", "2d", "1/3", "2/3", 0.75], ["P", "4f", "1/3", "2/3", 0.0835]], "relaxed_in": "r²SCAN", "before_relaxation": {"source": "a calculated one from the Materials Project", "space_group": "P6_3/mmc", "cell": {"a": 3.955, "c": 19.709}, "sites": [["Er", "2a", 0, 0, 0], ["Zn", "2c", "1/3", "2/3", 0.25], ["Zn", "4f", "1/3", "2/3", 0.6283], ["P", "2d", "1/3", "2/3", 0.75], ["P", "4f", "1/3", "2/3", 0.0833]]}}, "values": {"formation_energy_eV_per_atom": -0.746, "energy_above_hull_meV_per_atom": 0, "band_gap_eV": 0.49, "gap_is_direct": false, "least_direct_gap_eV": 1.55, "density_g_per_cm3": 5.67, "volume_Å3_per_atom": 19.08, "magnetic_order_without_4f_moments": "none", "dimensions_of_bonding": 3, "is_polar": false, "nearest_neighbours_Å": {"Zn–P": 2.28, "Er–P": 2.82}, "neighbours": {"Er": "6 P at 2.82 Å [ErP₆ octahedron]", "Zn1": "3 P at 2.28 Å [ZnP₃ trigonal plane]", "Zn2": "4 P (1 at 2.39 and 3 at 2.45 Å) [ZnP₄ tetrahedron]", "P1": "5 Zn (3 at 2.28 and 2 at 2.39 Å)", "P2": "3 Zn at 2.45 Å and 3 Er at 2.82 Å"}, "shortest_distances_of_other_pairs_Å": {"Zn–Zn": 3.31, "Er–Zn": 3.41, "Er–Er": 3.96}, "lowest_mixture_of_other_formulas": [{"formula": "Zn3P2", "space_group": "P4_2/nmc", "share_of_atoms": 0.714, "formation_energy_eV_per_atom": -0.277, "structure_is_from": "the Materials Project"}, {"formula": "ErP", "space_group": "Fm-3m", "share_of_atoms": 0.286, "formation_energy_eV_per_atom": -1.871, "structure_is_from": "the Materials Project"}], "energy_above_that_mixture_meV_per_atom": -14}, "notes_on_the_results": {"notes": ["With a gap as narrow as this crystal's, r²SCAN can put the wrong valley lowest, as it does in Ge.", "Through its 6 P, Er shares edges with 6 Er and 6 Zn, and corners with 6 Zn. Through its 3 P, Zn1 shares corners with 12 Zn (Zn–P–Zn 90 to 120°). Through its 4 P, Zn2 shares edges with 3 Er, and corners with 3 Er and 10 Zn (Zn–P–Zn 90 to 180°).", "The formation energy is relative to hcp Er (taken without spin, though weak 5d moments would lower that metal by about 20 meV per atom in r²SCAN with 4f frozen), hcp Zn and black P (measured enthalpies usually start from red P or else from white P, which lies higher).", "No moments survive from a start with parallel spins.", "The band gap is indirect, from Γ to M. The least direct gap lies at Γ.", "In r²SCAN, a gap as narrow as this crystal's is often half the real one, or less."]}, "run_times": {"relaxation_and_ground_state": ["The learned potential PET-OMat, first guess at the structure, which DFT may not use (14 atoms): 9 s on 4 vCPUs (Intel Xeon).", "Our DFT code, r²SCAN single point, 2 runs (14 atoms): 11 s (200 k-points) and 20 s (72 k-points, spin-polarised) on 4 vCPUs (Intel Xeon).", "Our DFT code, r²SCAN relaxation (14 atoms, 128 k-points, 6 steps): 32 s on 4 vCPUs (Intel Xeon Platinum 8488C).", "Our DFT code, r²SCAN single point with band energies, 2 runs (14 atoms, 128 k-points): 11 s (bands at 8 k-points) and 26 s (bands at 66 k-points) on 4 vCPUs (Intel Xeon 6975P-C).", "Together these used 7.3 vCPU-minutes."]}}